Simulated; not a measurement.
{"formula": "Hf2Co2Ga", "space_group": "Immm", "property": "orbital make-up of the electronic states", "method": {"name": "r²SCAN, with Löwdin's projections of the states", "program": "our DFT code", "known_error": "In our tests on 61 crystals, our DFT code and VASP agreed within 0.05 eV on a centre and 1 point on a share nine times in ten, but another choice of orbitals often changes a share by 10 to 60% of itself, and typically moves a centre by 0.1 eV, or by 0.3 for an early metal's d and 0.7 for a metal's p."}, "notes": ["Our DFT code projects the states on free atoms' orbitals, made orthogonal by Löwdin's method, and our own script averages over energy, so counts and shares are approximate.", "A shell's centre is the mean energy of the middle 80% of its filled states, over all its element's atoms, and its marks are the means around their 10% and 90% points. Its count includes its share of the bonds, so a formally empty shell has one too.", "Energies are from the Fermi level, and states are counted down to −12 eV, or −17 for Hf 5d, Ga 4s and Ga 4p. A shell may have gaps between its marks, so its centre is a mean and needn't be a level. Weight in a distant band can pull a mark far out, and the centre too.", "Densities of states are of both spins, and are converged to about 5%, except beside narrow peaks and in dips. Those at the Fermi level are averaged over about 0.1 eV, so beside a steep edge they take in its tail.", "The rest of the states lies in shells that aren't named, such as most elements' outer s, or in no orbital, as between the atoms. Most metals' empty p shells aren't projected on, so their neighbours' counts and shares take in part of that weight.", "These states are calculated without spin–orbit coupling, which would split Hf 5d.", "The remaining notes are on the crystal's structure and ground state.", "r²SCAN puts the magnetic metals Cr, Fe and Co too low in energy beside many of their compounds, so one that has been made can seem unstable, most of all where that element is among its competing phases.", "r²SCAN can give a metal moments that are too large, or that the real one lacks, and can choose the wrong order."], "structure": {"cell": {"a": 4.014, "b": 5.094, "c": 7.609}, "sites": [["Hf", "4i", 0, 0, 0.293], ["Co", "4g", 0, 0.2822, 0], ["Ga", "2b", 0, 0.5, 0.5]], "relaxed_in": "r²SCAN", "starting_structure": "a calculated one, made by putting other elements into a structure from the Materials Project or the Crystallography Open Database and relaxing it with the learned potential PET-OMat"}, "values": {"filled_shells": {"Hf 5d": {"electrons_per_atom": 3.1, "centre_eV": -2.47, "lower_mark_eV": -5.4, "upper_mark_eV": -0.5}, "Co 3d": {"electrons_per_atom": 7.8, "centre_eV": -2.33, "lower_mark_eV": -3.8, "upper_mark_eV": -1.0}, "Ga 4s": {"electrons_per_atom": 1.2, "centre_eV": -7.44, "lower_mark_eV": -9.0, "upper_mark_eV": -3.1}, "Ga 4p": {"electrons_per_atom": 2.6, "centre_eV": -3.32, "lower_mark_eV": -5.8, "upper_mark_eV": -0.7}}, "states_at_the_fermi_level_per_eV_per_atom": 0.57, "mean_states_per_eV_per_atom_in_ranges_from_the_fermi_level": {"−1.5 to 0 eV": 0.83, "−0.3 to 0 eV": 0.58, "0 to 0.3 eV": 0.71, "0 to 1.5 eV": 0.86}, "shares_at_the_fermi_level_percent": {"Hf 5d": 52, "Co 3d": 31, "Ga 4p": 10, "the rest": 7}, "states_at_the_fermi_level_per_eV_per_atom_of_its_element": {"Hf 5d": 0.73, "Co 3d": 0.44, "Ga 4s": 0.013, "Ga 4p": 0.28}}, "ground_state": {"method": "r²SCAN", "program": "our DFT code", "energy_above_hull_meV_per_atom": 78, "magnetic_order": "ferromagnetic"}, "notes_on_the_results": {"notes": ["Within 1.5 eV of the Fermi level the density of states, per eV and atom and averaged over about 0.1 eV, is highest (1.27) at −1.35 eV. Within 1.5 eV of the Fermi level it is lowest (0.55) at −0.30 eV."]}, "run_times": {"this_property": ["Our DFT code, r²SCAN single point with density of states (5 atoms, 11×11×11 k-mesh, 21×21×21 k-mesh for the density of states, spin-polarised): 63 s on 16 vCPUs (AMD EPYC)."]}}